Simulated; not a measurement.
{"formula": "Hf3Zr2Co2", "space_group": "C2/m", "property": "magnetic moments under pressure", "method": {"name": "r²SCAN, from cells of slightly less and more volume with the shape and atoms relaxed, at 0 K", "program": "dft", "known_error": "In our tests of r²SCAN on three strongly magnetic metals, the net moment's fall with pressure was within 12% of the measured one in two of them, but three times too small in YFe₂, and in 29 crystals whose d ln m/d ln V was 1 or more, another meta-GGA found no magnetic order in half, and typically differed by a factor of two in the rest."}, "notes": ["The values leave out spin–orbit coupling.", "The remaining notes are on the crystal's structure and ground state.", "r²SCAN puts the magnetic metals Cr, Fe and Co too low in energy beside many of their compounds, so one that has been made can seem unstable, most of all where that element is among its competing phases.", "r²SCAN can give a metal moments that are too large, or that the real one lacks, and can choose the wrong order."], "caution": "The crystal's structure or ground state is in some doubt; see the notes after the results.", "structure": {"cell": {"a": 11.074, "b": 3.234, "c": 8.203, "beta": 114.64}, "sites": [["Hf", "2a", 0, 0, 0], ["Hf", "4i", 0.1154, 0, 0.4382], ["Zr", "4i", 0.3412, 0, 0.1851], ["Co", "4i", 0.3313, 0, 0.7654]], "relaxed_in": "r²SCAN", "starting_structure": "a calculated one from the Alexandria database"}, "values": {"log_moment_slope_with_log_volume": 4.49, "hydrostatic_bulk_modulus_GPa": 116}, "ground_state": {"method": "r²SCAN", "program": "dft", "energy_above_hull_meV_per_atom": 69, "magnetic_order": "ferromagnetic", "kind_of_order_is_decided_in_this_method": false}, "notes_on_the_results": {"notes": ["With 2% less and more volume (steps of 0.02 in ln V), and the shape and atoms relaxed, in the same magnetic order, the pressure changes by +2.40 and −2.24 GPa, which is a bulk modulus of 116 GPa. Each 1% of volume changes a by 0.33%, b by 0.34% and c by 0.35%, and the angles too.", "The integral of the spin density's size, which is 0.37 μB per atom, changes by −9.49% when squeezed and by +8.45% when stretched, so d ln m/d ln V is 4.49. The net moment changes by −0.109 and +0.085 μB per formula unit.", "The remaining notes are on the crystal's structure and ground state.", "The magnetic order is undecided, since the lowest states are too close to rank with confidence."]}, "run_times": {"this_property": ["r²SCAN relaxation in a fixed cell, 9 runs (7 atoms, 735 k-points, spin-polarised): from 31 s (2 steps) to 75 s (4 steps) on 16 vCPUs, summing to 7.3 min."]}}